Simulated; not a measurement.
{"material": "Ge/In₀.₁₂₅Al₀.₈₇₅P₀.₆₂₅Sb₀.₃₇₅ on Ge(110)", "family": "junctions between semiconductors of different families", "design": {"substrate": "Ge", "face": "110", "first": "Ge", "second": "In0.125Al0.875P0.625Sb0.375"}, "junction": "Ge/In₀.₁₂₅Al₀.₈₇₅P₀.₆₂₅Sb₀.₃₇₅ on Ge(110)", "substrate": "Ge", "face": "110", "method": "VASP. Each layer is strained to the substrate's lattice and relaxed in r²SCAN+rVV10. Its band edges are HSE06's, plus the shift that spin–orbit coupling gives the valence edge in r²SCAN. A superlattice of the two, relaxed in r²SCAN, lines them up. An alloy's conduction edge is the centre of its lowest unfolded valley. Its valence edge comes from the centre of its cell's three top levels, split again by the standard three-band formula, with its parents' calculated splitting under this strain and the cell's own strength of spin–orbit coupling.", "check_against_measurements": {"summary": "Against 14 measured junctions between families, the barrier for holes missed by 0.38 eV on average and by up to 0.75. Ten have germanium or its tin alloy as one side, six of them from one laboratory, and all ten steps came out too large in size. Only two join a III–V to a II–VI, and both came out about 0.2 eV too small. The other two, with silicon and copper chloride, came out 0.6 eV too small, and silicon-rich layers were left out of these rules after that was seen. Ten were measured on (001), where the offset depends on the interface's make-up, and all were calculated on (110). Barriers for electrons missed by 0.34 on average, their changes were no better than predicting none, and the gaps weren't scored.", "properties": {"barrier for holes": {"bar": "missed, with values 0.38 eV off on average against a bar of 0.34, though its error in a change is 0.17 where predicting no change has 0.49", "least_change_taken_as_resolved": "0.65 eV"}}, "failed": {"barrier for electrons": "an error in a change of 0.34 eV, against a bar of 0.17 and 0.33 for predicting no change"}}, "limits": "The atoms are at rest and the interfaces abrupt. Each layer is taken as coherent and uniform, whether or not it could be grown so. This method's gaps are mostly too small, by up to about 0.3 eV in cubic III–V compounds, 0.5 in cubic II–VI ones and 0.9 in ZnO, so it can close a narrow gap that is really open. Real interfaces between families mix and dope each other, which is left out. Against the centre of the top levels in cells of 256 atoms, in r²SCAN without spin–orbit coupling, an alloy's valence edge was mostly within 0.04 eV, but up to 0.12 too low in alloys of very unlike anions, whose highest, partly localised level lay up to 0.18 above it. The small cell also mixes the valleys, so the conduction edge can lie 0.3 eV above the cell's lowest level, and is then uncertain by about 0.1.", "definition": "A barrier is the step in energy that a carrier meets in passing from the first layer into the second, as the mean of the superlattice's two interfaces. For electrons it is the second layer's conduction edge less the first's, and for holes the first layer's valence edge less the second's.", "barriers_eV": {"HSE06": {"electrons": -0.173, "holes": 0.634}, "HSE06 with spin–orbit coupling": {"electrons": -0.173, "holes": 0.639}}, "alignment_as_calculated": "of type II, with electrons in the second layer and holes in the first, whose edges lie 0.54 eV apart (within the method's error of touching), though its smaller barrier is near enough to zero for the method's error to change the type", "first_layer": {"material": "Ge", "cell": "four atoms", "unstrained_a_by_Vegards_law_A": 5.65, "mean_strain_in_plane_percent": 0.0, "strain_along_growth_axis_percent": -0.0, "mean_tensile_stress_in_plane_GPa": -0.1, "mean_bond_lengths_A": {"Ge–Ge": 2.447}, "band_gap_eV": {"HSE06": 0.812, "HSE06 with spin–orbit coupling": 0.716}, "HSE06_valleys_above_conduction_edge_eV": {"L": [-0.0, -0.0, 0.0, 0.0], "Γ": [0.09], "Δ": [0.24, 0.24, 0.24], "X": [0.44, 0.44, 0.44]}, "r2SCAN_splitting_of_top_two_valence_bands_eV": 0.0, "structure_before_relaxing": {"cell_A": [[3.995, 0.0, 0.0], [0.0, 5.65, 0.0], [0.0, 0.0, 3.995]], "symbols": ["Ge", "Ge", "Ge", "Ge"], "positions_A": [[0.0, 0.0, 0.999], [0.0, 1.412, 2.996], [1.998, 2.825, 2.996], [1.998, 4.238, 0.999]]}, "structure_after_relaxing": {"cell_A": [[3.995, 0.0, 0.0], [0.0, 5.65, 0.0], [0.0, 0.0, 3.995]], "symbols": ["Ge", "Ge", "Ge", "Ge"], "positions_A": [[0.0, 0.0, 0.999], [0.0, 1.412, 2.996], [1.998, 2.825, 2.996], [1.998, 4.238, 0.999]]}}, "second_layer": {"material": "In0.125Al0.875P0.625Sb0.375", "cell": "one special quasirandom structure of 32 atoms", "unstrained_a_by_Vegards_law_A": 5.776, "mean_strain_in_plane_percent": -2.18, "strain_along_growth_axis_percent": 1.25, "mean_tensile_stress_in_plane_GPa": -3.1, "mean_bond_lengths_A": {"Al–P": 2.386, "Al–Sb": 2.599, "In–P": 2.518, "In–Sb": 2.718}, "band_gap_eV": {"HSE06": 1.273, "HSE06 with spin–orbit coupling": 1.183}, "HSE06_valleys_above_conduction_edge_eV": {"X": [0.23, 0.24, 0.0], "Δ": [0.34, 0.35, 0.11], "L": [1.13, 1.1, 0.78, 0.81], "Γ": [1.16]}, "splitting_of_top_two_valence_bands_from_its_parents_under_this_strain_eV": 0.15, "small_cells_own_highest_level_above_the_valence_edge_eV": 0.166, "structure_before_relaxing": {"cell_A": [[7.99, 0.0, 0.0], [0.0, 11.3, 0.0], [0.0, 0.0, 8.277]], "symbols": ["Al", "P", "Al", "P", "Al", "P", "Al", "P", "Al", "Sb", "Al", "P", "Al", "P", "Al", "Sb", "Al", "P", "Al", "P", "Al", "P", "Al", "Sb", "In", "Sb", "Al", "Sb", "In", "P", "Al", "Sb"], "positions_A": [[0.0, 0.0, 1.035], [0.0, 1.412, 3.104], [1.998, 2.825, 3.104], [1.998, 4.238, 1.035], [0.0, 0.0, 5.173], [0.0, 1.412, 7.243], [1.998, 2.825, 7.243], [1.998, 4.238, 5.173], [0.0, 5.65, 1.035], [0.0, 7.062, 3.104], [1.998, 8.475, 3.104], [1.998, 9.888, 1.035], [0.0, 5.65, 5.173], [0.0, 7.062, 7.243], [1.998, 8.475, 7.243], [1.998, 9.888, 5.173], [3.995, 0.0, 1.035], [3.995, 1.412, 3.104], [5.993, 2.825, 3.104], [5.993, 4.238, 1.035], [3.995, 0.0, 5.173], [3.995, 1.412, 7.243], [5.993, 2.825, 7.243], [5.993, 4.238, 5.173], [3.995, 5.65, 1.035], [3.995, 7.062, 3.104], [5.993, 8.475, 3.104], [5.993, 9.888, 1.035], [3.995, 5.65, 5.173], [3.995, 7.062, 7.243], [5.993, 8.475, 7.243], [5.993, 9.888, 5.173]]}, "structure_after_relaxing": {"cell_A": [[7.99, 0.0, 0.0], [0.0, 11.3, 0.0], [0.0, 0.0, 8.271]], "symbols": ["Al", "P", "Al", "P", "Al", "P", "Al", "P", "Al", "Sb", "Al", "P", "Al", "P", "Al", "Sb", "Al", "P", "Al", "P", "Al", "P", "Al", "Sb", "In", "Sb", "Al", "Sb", "In", "P", "Al", "Sb"], "positions_A": [[0.142, 0.158, 1.0], [0.041, 1.44, 3.05], [1.964, 2.846, 3.089], [1.909, 4.045, 0.995], [0.014, 0.304, 5.185], [0.042, 1.45, 7.276], [1.974, 2.797, 7.247], [1.902, 4.036, 5.211], [0.016, 5.446, 0.894], [0.074, 6.927, 3.065], [1.935, 8.726, 2.902], [1.977, 10.001, 0.943], [0.168, 5.604, 5.337], [0.062, 6.959, 7.303], [1.974, 8.444, 7.394], [1.983, 9.948, 5.208], [3.842, 0.147, 1.008], [3.945, 1.485, 3.044], [6.013, 2.71, 2.929], [6.091, 4.05, 0.978], [3.976, 0.3, 5.178], [3.944, 1.474, 7.28], [6.004, 2.654, 7.371], [6.06, 4.077, 5.185], [3.997, 5.462, 0.937], [3.946, 7.15, 3.062], [6.072, 8.552, 3.124], [6.004, 9.976, 0.98], [3.827, 5.64, 5.31], [3.953, 7.136, 7.32], [6.03, 8.276, 7.263], [6.003, 9.981, 5.262]]}}, "superlattice_before_relaxing": {"cell_A": [[7.99, 0.0, 0.0], [0.0, 11.3, 0.0], [0.0, 0.0, 32.522]], "symbols": ["Ge", "Ge", "Ge", "Ge", "Ge", "Ge", "Ge", "Ge", "Ge", "Ge", "Ge", "Ge", "Ge", "Ge", "Ge", "Ge", "Ge", "Ge", "Ge", "Ge", "Ge", "Ge", "Ge", "Ge", "Ge", "Ge", "Ge", "Ge", "Ge", "Ge", "Ge", "Ge", "Ge", "Ge", "Ge", "Ge", "Ge", "Ge", "Ge", "Ge", "Ge", "Ge", "Ge", "Ge", "Ge", "Ge", "Ge", "Ge", "Ge", "Ge", "Ge", "Ge", "Ge", "Ge", "Ge", "Ge", "Ge", "Ge", "Ge", "Ge", "Ge", "Ge", "Ge", "Ge", "Al", "P", "Al", "P", "Al", "P", "Al", "P", "Al", "Sb", "Al", "P", "Al", "P", "Al", "Sb", "Al", "P", "Al", "P", "Al", "P", "Al", "Sb", "In", "Sb", "Al", "Sb", "In", "P", "Al", "Sb", "Al", "P", "Al", "P", "Al", "P", "Al", "P", "Al", "Sb", "Al", "P", "Al", "P", "Al", "Sb", "Al", "P", "Al", "P", "Al", "P", "Al", "Sb", "In", "Sb", "Al", "Sb", "In", "P", "Al", "Sb"], "positions_A": [[7.99, 0.0, 0.999], [7.99, 1.412, 2.996], [1.998, 2.825, 2.996], [1.998, 4.238, 0.999], [7.99, 0.0, 4.994], [7.99, 1.412, 6.992], [1.998, 2.825, 6.992], [1.998, 4.238, 4.994], [7.99, 0.0, 8.989], [7.99, 1.412, 10.987], [1.998, 2.825, 10.987], [1.998, 4.238, 8.989], [7.99, 0.0, 12.984], [7.99, 1.412, 14.982], [1.998, 2.825, 14.982], [1.998, 4.238, 12.984], [7.99, 5.65, 0.999], [7.99, 7.062, 2.996], [1.998, 8.475, 2.996], [1.998, 9.888, 0.999], [7.99, 5.65, 4.994], [7.99, 7.062, 6.992], [1.998, 8.475, 6.992], [1.998, 9.888, 4.994], [7.99, 5.65, 8.989], [7.99, 7.062, 10.987], [1.998, 8.475, 10.987], [1.998, 9.888, 8.989], [7.99, 5.65, 12.984], [7.99, 7.062, 14.982], [1.998, 8.475, 14.982], [1.998, 9.888, 12.984], [3.995, 0.0, 0.999], [3.995, 1.412, 2.996], [5.993, 2.825, 2.996], [5.993, 4.238, 0.999], [3.995, 0.0, 4.994], [3.995, 1.412, 6.992], [5.993, 2.825, 6.992], [5.993, 4.238, 4.994], [3.995, 0.0, 8.989], [3.995, 1.412, 10.987], [5.993, 2.825, 10.987], [5.993, 4.238, 8.989], [3.995, 0.0, 12.984], [3.995, 1.412, 14.982], [5.993, 2.825, 14.982], [5.993, 4.238, 12.984], [3.995, 5.65, 0.999], [3.995, 7.062, 2.996], [5.993, 8.475, 2.996], [5.993, 9.888, 0.999], [3.995, 5.65, 4.994], [3.995, 7.062, 6.992], [5.993, 8.475, 6.992], [5.993, 9.888, 4.994], [3.995, 5.65, 8.989], [3.995, 7.062, 10.987], [5.993, 8.475, 10.987], [5.993, 9.888, 8.989], [3.995, 5.65, 12.984], [3.995, 7.062, 14.982], [5.993, 8.475, 14.982], [5.993, 9.888, 12.984], [0.142, 0.158, 16.981], [0.041, 1.44, 19.03], [1.964, 2.846, 19.069], [1.909, 4.045, 16.976], [0.014, 0.304, 21.166], [0.042, 1.45, 23.256], [1.974, 2.797, 23.227], [1.902, 4.036, 21.192], [0.016, 5.446, 16.874], [0.074, 6.927, 19.046], [1.935, 8.726, 18.882], [1.977, 10.001, 16.923], [0.168, 5.604, 21.317], [0.062, 6.959, 23.284], [1.974, 8.444, 23.375], [1.983, 9.948, 21.189], [3.842, 0.147, 16.988], [3.945, 1.485, 19.025], [6.013, 2.71, 18.909], [6.091, 4.05, 16.959], [3.976, 0.3, 21.158], [3.944, 1.474, 23.261], [6.004, 2.654, 23.351], [6.06, 4.077, 21.165], [3.997, 5.462, 16.918], [3.946, 7.15, 19.042], [6.072, 8.552, 19.104], [6.004, 9.976, 16.961], [3.827, 5.64, 21.291], [3.953, 7.136, 23.301], [6.03, 8.276, 23.243], [6.003, 9.981, 21.242], [0.142, 0.158, 25.252], [0.041, 1.44, 27.301], [1.964, 2.846, 27.34], [1.909, 4.045, 25.246], [0.014, 0.304, 29.437], [0.042, 1.45, 31.527], [1.974, 2.797, 31.498], [1.902, 4.036, 29.462], [0.016, 5.446, 25.145], [0.074, 6.927, 27.316], [1.935, 8.726, 27.153], [1.977, 10.001, 25.194], [0.168, 5.604, 29.588], [0.062, 6.959, 31.555], [1.974, 8.444, 31.645], [1.983, 9.948, 29.459], [3.842, 0.147, 25.259], [3.945, 1.485, 27.295], [6.013, 2.71, 27.18], [6.091, 4.05, 25.229], [3.976, 0.3, 29.429], [3.944, 1.474, 31.531], [6.004, 2.654, 31.622], [6.06, 4.077, 29.436], [3.997, 5.462, 25.188], [3.946, 7.15, 27.313], [6.072, 8.552, 27.375], [6.004, 9.976, 25.232], [3.827, 5.64, 29.561], [3.953, 7.136, 31.572], [6.03, 8.276, 31.514], [6.003, 9.981, 29.513]]}, "superlattice_after_relaxing": {"cell_A": [[7.99, 0.0, 0.0], [0.0, 11.3, 0.0], [0.0, 0.0, 32.522]], "symbols": ["Ge", "Ge", "Ge", "Ge", "Ge", "Ge", "Ge", "Ge", "Ge", "Ge", "Ge", "Ge", "Ge", "Ge", "Ge", "Ge", "Ge", "Ge", "Ge", "Ge", "Ge", "Ge", "Ge", "Ge", "Ge", "Ge", "Ge", "Ge", "Ge", "Ge", "Ge", "Ge", "Ge", "Ge", "Ge", "Ge", "Ge", "Ge", "Ge", "Ge", "Ge", "Ge", "Ge", "Ge", "Ge", "Ge", "Ge", "Ge", "Ge", "Ge", "Ge", "Ge", "Ge", "Ge", "Ge", "Ge", "Ge", "Ge", "Ge", "Ge", "Ge", "Ge", "Ge", "Ge", "Al", "P", "Al", "P", "Al", "P", "Al", "P", "Al", "Sb", "Al", "P", "Al", "P", "Al", "Sb", "Al", "P", "Al", "P", "Al", "P", "Al", "Sb", "In", "Sb", "Al", "Sb", "In", "P", "Al", "Sb", "Al", "P", "Al", "P", "Al", "P", "Al", "P", "Al", "Sb", "Al", "P", "Al", "P", "Al", "Sb", "Al", "P", "Al", "P", "Al", "P", "Al", "Sb", "In", "Sb", "Al", "Sb", "In", "P", "Al", "Sb"], "positions_A": [[7.999, 0.028, 0.966], [7.988, 1.51, 2.937], [2.003, 2.916, 2.948], [2.007, 4.273, 0.911], [7.993, 0.098, 4.951], [7.993, 1.508, 6.958], [1.998, 2.921, 6.974], [2.001, 4.32, 4.962], [7.99, 0.102, 8.964], [7.986, 1.504, 10.976], [2.0, 2.907, 11.0], [1.999, 4.319, 8.987], [7.991, 0.086, 12.972], [8.015, 1.44, 15.0], [1.987, 2.862, 14.933], [1.997, 4.358, 12.982], [7.998, 5.678, 0.999], [7.987, 7.173, 2.955], [1.999, 8.585, 3.003], [1.986, 9.903, 0.95], [7.991, 5.737, 4.947], [7.993, 7.146, 6.958], [1.996, 8.57, 6.994], [1.997, 9.983, 4.999], [7.991, 5.735, 8.962], [7.985, 7.157, 10.952], [1.998, 8.561, 10.987], [1.995, 9.985, 8.994], [7.999, 5.77, 12.961], [8.002, 7.036, 15.053], [1.969, 8.547, 14.99], [1.989, 9.975, 12.992], [3.988, 0.012, 0.923], [4.002, 1.494, 2.914], [5.992, 2.93, 2.986], [5.989, 4.274, 0.95], [3.996, 0.095, 4.945], [3.993, 1.507, 6.958], [5.994, 2.916, 6.992], [5.991, 4.323, 4.994], [3.995, 0.098, 8.97], [3.998, 1.49, 10.996], [5.989, 2.922, 11.012], [5.991, 4.322, 8.996], [3.993, 0.082, 13.015], [3.969, 1.454, 15.051], [6.003, 2.811, 14.938], [5.991, 4.354, 13.012], [3.994, 5.689, 1.061], [4.001, 7.176, 2.997], [5.994, 8.601, 3.0], [6.008, 9.897, 0.935], [3.996, 5.74, 4.97], [3.993, 7.153, 6.961], [5.995, 8.564, 6.978], [5.996, 9.987, 4.996], [3.994, 5.735, 8.945], [3.999, 7.158, 10.917], [5.991, 8.573, 10.948], [5.995, 9.987, 8.962], [3.983, 5.769, 12.906], [3.975, 7.132, 14.911], [6.015, 8.453, 14.861], [6.0, 9.969, 12.951], [0.149, 0.116, 17.076], [0.039, 1.363, 19.117], [1.96, 2.766, 19.111], [1.913, 3.998, 17.023], [0.012, 0.206, 21.222], [0.039, 1.362, 23.294], [1.974, 2.708, 23.248], [1.901, 3.959, 21.227], [0.002, 5.382, 16.922], [0.086, 6.828, 19.106], [1.938, 8.621, 18.883], [1.982, 9.944, 16.951], [0.167, 5.518, 21.371], [0.058, 6.882, 23.319], [1.976, 8.354, 23.377], [1.984, 9.854, 21.191], [3.835, 0.104, 17.12], [3.941, 1.416, 19.13], [6.01, 2.617, 18.918], [6.076, 3.988, 16.971], [3.975, 0.204, 21.217], [3.946, 1.389, 23.294], [6.003, 2.575, 23.351], [6.061, 4.0, 21.165], [3.996, 5.435, 16.856], [3.939, 7.04, 19.051], [6.069, 8.424, 19.1], [5.997, 9.941, 17.006], [3.828, 5.558, 21.321], [3.954, 7.05, 23.336], [6.027, 8.192, 23.253], [6.001, 9.881, 21.234], [0.141, 0.055, 25.272], [0.043, 1.35, 27.303], [1.961, 2.761, 27.318], [1.908, 3.976, 25.249], [0.007, 0.239, 29.45], [0.016, 1.404, 31.548], [1.988, 2.747, 31.486], [1.903, 3.937, 29.433], [0.014, 5.37, 25.17], [0.079, 6.847, 27.344], [1.939, 8.643, 27.154], [1.981, 9.906, 25.193], [0.16, 5.497, 29.601], [0.036, 6.945, 31.507], [1.986, 8.337, 31.588], [1.988, 9.889, 29.441], [3.844, 0.05, 25.27], [3.944, 1.408, 27.275], [6.017, 2.614, 27.145], [6.09, 3.979, 25.22], [3.983, 0.231, 29.394], [3.969, 1.4, 31.495], [5.988, 2.648, 31.625], [6.068, 3.97, 29.389], [3.997, 5.395, 25.243], [3.942, 7.058, 27.4], [6.071, 8.463, 27.41], [6.001, 9.875, 25.254], [3.845, 5.522, 29.65], [3.985, 7.043, 31.664], [6.025, 8.291, 31.599], [5.999, 9.916, 29.536]]}, "run_times": ["r²SCAN+rVV10 relaxation of a strained layer in VASP, 2 runs (4 to 32 atoms): 65 to 1,848 s each on 16 vCPUs (AMD EPYC, Intel Xeon).", "r²SCAN and HSE06 levels of a strained layer in VASP, 2 runs (4 to 32 atoms): 246 to 715 s each on 16 vCPUs (AMD EPYC, Intel Xeon).", "r²SCAN levels of a strained layer, without and with spin–orbit coupling, in VASP, 2 runs (4 to 32 atoms): 62 to 335 s each on 16 vCPUs (AMD EPYC, Intel Xeon).", "r²SCAN relaxation of the superlattice in VASP (128 atoms): 2,252 s on 60 vCPUs (AMD EPYC)."]}